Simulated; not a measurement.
{"formula": "AgAlGeS4", "space_group": "I-4", "property": "Seebeck coefficient against doping and temperature", "of": {"carriers": "electrons"}, "method": {"name": "Boltzmann equation at a constant relaxation time, on r²SCAN's bands with spin–orbit coupling", "program": "The DFT code and BoltzTraP2 26.3.1", "known_error": "In our only tests with gaps over 1 eV in r²SCAN, on three oxides and TiCoSb, whose gaps reach 2.2 eV, it fell short of all 14 measured coefficients, typically by a third."}, "notes": ["BoltzTraP2 interpolated the bands from 242 k-points that symmetry leaves distinct, and misses further points near the edges by about 1 meV.", "Each mass is that of one parabolic band with as many electrons and the same conductivity or Seebeck coefficient.", "The values without an axis are for grains of all orientations side by side.", "While one sign of carrier conducts, the coefficient depends on how the relaxation time changes with energy, and not on its length. The second set of values has scattering in proportion to the density of states, which in doped crystals missed measurements by more, nearly always falling short, and sometimes had the wrong sign.", "The highest power factor is sought among the dopings of 10¹⁷ to 10²¹ per cm³ that give the coefficient the carriers' own sign, and leave the Fermi level within 0.5 eV of the gap.", "Doping only moves the Fermi level in the static crystal's bands, which is crude at 10²¹ per cm³. Phonon drag and polarons are left out, and whether the crystal can be so doped or so heated isn't calculated.", "The remaining notes are on the crystal's structure and ground state.", "r²SCAN puts Cu's and Ag's filled d levels too high, so such a compound's gap is typically 0.6 to 1.1 eV too narrow, and can close."], "values": {"net_doping_per_cm3": [1e+18, 1e+19, 1e+20, 1e+21], "seebeck_coefficient_microvolt_per_K": {"300 K": [-670, -472, -277, -108], "600 K": [-750, -552, -354, -163], "900 K": [-782, -583, -385, -187]}, "seebeck_coefficient_with_scattering_by_density_of_states_microvolt_per_K": {"300 K": [-605, -408, -217, -71], "600 K": [-704, -506, -310, -132], "900 K": [-753, -554, -357, -167]}, "seebeck_coefficient_by_axis_microvolt_per_K": {"a": {"300 K": [-674, -476, -281, -109], "600 K": [-752, -554, -356, -163], "900 K": [-783, -585, -386, -188]}, "c": {"300 K": [-656, -458, -265, -104], "600 K": [-744, -545, -348, -160], "900 K": [-776, -578, -380, -182]}}, "conductivity_over_relaxation_time_1e18_per_ohm_m_s": {"300 K": [0.017, 0.17, 1.7, 15], "600 K": [0.014, 0.14, 1.4, 13], "900 K": [0.012, 0.12, 1.2, 11]}, "conductivity_over_relaxation_time_by_axis_1e18_per_ohm_m_s": {"a": {"300 K": [0.02, 0.2, 1.9, 17], "600 K": [0.016, 0.16, 1.6, 15], "900 K": [0.014, 0.14, 1.4, 13]}, "c": {"300 K": [0.012, 0.12, 1.2, 9.4], "600 K": [0.0093, 0.093, 0.92, 8.1], "900 K": [0.0076, 0.076, 0.75, 6.9]}}, "fermi_level_above_the_conduction_band_bottom_eV": {"300 K": [-0.14, -0.08, -0.01, 0.08], "600 K": [-0.33, -0.21, -0.09, 0.05], "900 K": [-0.55, -0.37, -0.19, 0.01]}, "conductivity_mass_in_electron_masses": {"300 K": [1.6, 1.6, 1.7, 1.9], "600 K": [2.0, 2.0, 2.0, 2.2], "900 K": [2.4, 2.4, 2.4, 2.6]}, "seebeck_mass_in_electron_masses": {"300 K": [3.9, 3.9, 3.9, 3.9], "600 K": [3.6, 3.6, 3.6, 3.4], "900 K": [3.1, 3.1, 3.1, 2.9]}, "highest_power_factor_over_relaxation_time_1e10_W_per_m_K2_s": {"300 K": 19, "600 K": 34, "900 K": 38}, "doping_at_that_power_factor_per_cm3": {"300 K": 5e+20, "600 K": 9e+20, "900 K": 1e+21}, "seebeck_coefficient_at_that_power_factor_microvolt_per_K": {"300 K": -151, "600 K": -175, "900 K": -190}, "gap_of_these_bands_eV": 2.57}, "structure": {"cell": {"a": 5.74, "c": 9.655}, "sites": [["Ag", "2a", 0, 0, 0], ["Al", "2b", 0, 0, 0.5], ["Ge", "2c", 0, 0.5, 0.25], ["S", "8g", 0.2149, 0.2435, 0.3668]], "relaxed_in": "r²SCAN", "starting_structure": "a calculated one from the Alexandria database"}, "ground_state": {"method": "r²SCAN", "program": "dft", "energy_above_hull_meV_per_atom": 8, "magnetic_order": "none"}, "notes_on_the_results": {"notes": ["The bands have a gap of 2.57 eV, against a gap of 2.59 eV without spin–orbit coupling.", "Within 0.3 eV of their bottom, the conduction bands have minima at the zone-boundary point k = (0.5, 0.5, 0) (2 valleys), at the zone-boundary point k = (0, 0, 1) (one valley) and at Γ (one valley, 0.02 eV higher). Here k is in the reciprocal axes of the conventional cell. Valleys with a barrier of under 15 meV between them count as one."]}, "run_times": {"this_property": ["r²SCAN+SOC single point with band energies, 3 runs (7 atoms, 4×4×4 k-mesh): from 5 s (bands at 28 k-points) to 40 s (bands at 215 k-points) on 16 vCPUs, summing to 52 s.", "BoltzTraP2, band interpolation and Boltzmann transport (7 atoms, 14 bands, 242 irreducible k-points): 8 s on 4 vCPUs (AMD EPYC).", "BoltzTraP2, band interpolation and search for valleys (7 atoms, 14 bands, 242 irreducible k-points): 4 s on 4 vCPUs (AMD EPYC).", "Together these used 15 vCPU-minutes."]}}